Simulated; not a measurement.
{"formula": "SrCaIr4", "space_group": "F-43m", "property": "electric field gradients and quadrupole couplings", "method": {"name": "r²SCAN", "program": "dft", "known_error": "These runs use the DFT code's usual PAW data, as the ground state did."}, "notes": ["The gradients are for atoms at rest. Vzz is the tensor's principal value of largest size. A coupling is the size of eQVzz/h, for the isotope's tabulated quadrupole moment Q (Stone, IAEA, INDC(NDS)-0833, 2021).", "Spin–orbit coupling is left out, which can move the gradients at and beside Ir. In our tests it moved some heavy elements' by next to nothing, and Bi's in Bi₂Se₃ by over half.", "The gradients are those of the magnetic state, whose order, uneven filling of the orbitals or slight distortion can give a site a gradient or an asymmetry that the structure's symmetry forbids. Where it makes a site's atoms differ, the largest is given. An NQR line leaves out the hyperfine field of that order, which would split it."], "caution": "The crystal's structure or ground state is in some doubt; see the notes after the results.", "structure": {"cell": {"a": 7.618}, "sites": [["Sr", "4a", 0, 0, 0], ["Ca", "4c", 0.25, 0.25, 0.25], ["Ir", "16e", 0.6248, 0.6248, 0.6248]], "relaxed_in": "r²SCAN", "starting_structure": "a calculated one from the Alexandria database"}, "values": {"sites": {"Sr": {"Vzz_1e21_V_per_m2": 0.0}, "Ca": {"Vzz_1e21_V_per_m2": 0.0}, "Ir": {"Vzz_1e21_V_per_m2": -18.3, "asymmetry": 0.0, "Vzz_axis": "along ⟨111⟩", "isotope": "191Ir", "quadrupole_coupling_size_MHz": 361, "highest_NQR_line_MHz": 180}}}, "ground_state": {"method": "r²SCAN", "program": "dft", "energy_above_hull_meV_per_atom": 48, "magnetic_order": "ferromagnetic"}, "notes_on_the_results": {"notes": ["Among the atoms of Ir, Vzz lies along 4 different directions.", "By Löwdin's projections in the DFT code, Ir's d orbitals hold 7.97 electrons, and dxy + dx²−y² − (dxz + dyz)/2 − dz² is +0.35, with z along the axis of Vzz. These counts move charge from anions to cations, so they compare only between sites with like neighbours, and to about 0.03 electron. A positive imbalance makes Vzz more positive, but uneven p orbitals, which aren't counted, often outweigh it.", "The gradient at Ir is less sure than the known error says.", "The remaining notes are on the crystal's structure and ground state.", "DFT often gives a metal weak moments that the real one lacks, so this one's may not be real.", "Spin–orbit coupling takes the ground state's density of states at the Fermi level from 0.61 to 0.91 per eV per atom. So large a change may come from a sharp peak, and is then unreliable.", "Spin–orbit coupling takes the ground state's largest spin moment from 0.24 to 0.13 μB."]}, "run_times": {"this_property": ["r²SCAN single point with electric field gradients (6 atoms, 15×15×15 k-mesh, spin-polarised): 84 s on 4 vCPUs (Intel Xeon).", "r²SCAN single point with electric field gradients on a coarser k-mesh as a check (6 atoms, 12×12×12 k-mesh, spin-polarised): 4.0 min on 4 vCPUs (Intel Xeon).", "r²SCAN single point (6 atoms, 9×9×9 k-mesh, spin-polarised): 43 s on 4 vCPUs (AMD EPYC).", "Together these used 25 vCPU-minutes."]}}